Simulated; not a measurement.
{"formula": "Zr2(PO4)2(SO4)", "space_group": "Cc", "property": "electric field gradients and quadrupole couplings", "method": {"name": "r²SCAN", "program": "dft", "known_error": "In our tests on 74 crystals, 83 quadrupole couplings of various elements lay typically 10% from the measured ones, and within 25% four times in five, though small ones can be far off."}, "notes": ["The gradients are for atoms at rest. Vzz is the tensor's principal value of largest size. A coupling is the size of eQVzz/h, for the isotope's tabulated quadrupole moment Q (Stone, IAEA, INDC(NDS)-0833, 2021). A site's number counts its element's sites in the structure's order.", "The remaining notes are on the crystal's structure and ground state.", "The gap in r²SCAN is typically 20 to 30% too narrow, by our tests."], "values": {"sites": {"Zr1": {"Vzz_1e21_V_per_m2": -6.83, "asymmetry": 0.34, "isotope": "91Zr", "quadrupole_coupling_size_MHz": 29.1, "highest_NQR_line_MHz": 8.53}, "Zr2": {"Vzz_1e21_V_per_m2": 11.0, "asymmetry": 0.16, "isotope": "91Zr", "quadrupole_coupling_size_MHz": 47.0, "highest_NQR_line_MHz": 14.0}, "P1": {"Vzz_1e21_V_per_m2": -0.94, "asymmetry": 0.15}, "P2": {"Vzz_1e21_V_per_m2": 0.62, "asymmetry": 0.25}, "S": {"Vzz_1e21_V_per_m2": -0.97, "asymmetry": 0.66, "isotope": "33S", "quadrupole_coupling_size_MHz": 1.63, "highest_NQR_line_MHz": 0.871}, "O1": {"Vzz_1e21_V_per_m2": 9.22, "asymmetry": 0.05, "Vzz_axis": "towards a neighbouring P", "isotope": "17O", "quadrupole_coupling_size_MHz": 5.7, "highest_NQR_line_MHz": 1.71}, "O2": {"Vzz_1e21_V_per_m2": 9.18, "asymmetry": 0.05, "Vzz_axis": "towards a neighbouring P", "isotope": "17O", "quadrupole_coupling_size_MHz": 5.68, "highest_NQR_line_MHz": 1.7}, "O3": {"Vzz_1e21_V_per_m2": 14.4, "asymmetry": 0.02, "Vzz_axis": "towards a neighbouring S", "isotope": "17O", "quadrupole_coupling_size_MHz": 8.89, "highest_NQR_line_MHz": 2.67}, "O4": {"Vzz_1e21_V_per_m2": 9.3, "asymmetry": 0.01, "Vzz_axis": "towards a neighbouring P", "isotope": "17O", "quadrupole_coupling_size_MHz": 5.75, "highest_NQR_line_MHz": 1.73}, "O5": {"Vzz_1e21_V_per_m2": 9.33, "asymmetry": 0.12, "Vzz_axis": "towards a neighbouring P", "isotope": "17O", "quadrupole_coupling_size_MHz": 5.77, "highest_NQR_line_MHz": 1.73}, "O6": {"Vzz_1e21_V_per_m2": 9.17, "asymmetry": 0.11, "Vzz_axis": "towards a neighbouring P", "isotope": "17O", "quadrupole_coupling_size_MHz": 5.68, "highest_NQR_line_MHz": 1.7}, "O7": {"Vzz_1e21_V_per_m2": 9.12, "asymmetry": 0.09, "Vzz_axis": "towards a neighbouring P", "isotope": "17O", "quadrupole_coupling_size_MHz": 5.64, "highest_NQR_line_MHz": 1.69}, "O8": {"Vzz_1e21_V_per_m2": 9.11, "asymmetry": 0.08, "Vzz_axis": "towards a neighbouring P", "isotope": "17O", "quadrupole_coupling_size_MHz": 5.64, "highest_NQR_line_MHz": 1.69}, "O9": {"Vzz_1e21_V_per_m2": 9.2, "asymmetry": 0.03, "Vzz_axis": "towards a neighbouring P", "isotope": "17O", "quadrupole_coupling_size_MHz": 5.69, "highest_NQR_line_MHz": 1.71}, "O10": {"Vzz_1e21_V_per_m2": 14.3, "asymmetry": 0.04, "Vzz_axis": "towards a neighbouring S", "isotope": "17O", "quadrupole_coupling_size_MHz": 8.82, "highest_NQR_line_MHz": 2.65}, "O11": {"Vzz_1e21_V_per_m2": 14.2, "asymmetry": 0.03, "Vzz_axis": "towards a neighbouring S", "isotope": "17O", "quadrupole_coupling_size_MHz": 8.77, "highest_NQR_line_MHz": 2.63}, "O12": {"Vzz_1e21_V_per_m2": 14.2, "asymmetry": 0.03, "Vzz_axis": "towards a neighbouring S", "isotope": "17O", "quadrupole_coupling_size_MHz": 8.81, "highest_NQR_line_MHz": 2.64}}}, "structure": {"cell": {"a": 15.466, "b": 8.898, "c": 9.216, "beta": 124.3}, "sites": [["Zr", "4a", 0, 0.2393, 0], ["Zr", "4a", 0.2169, 0.2518, 0.6483], ["P", "4a", 0.1085, 0.033, 0.8243], ["P", "4a", 0.2477, 0.3913, 0.3254], ["S", "4a", 0.4648, 0.1057, 0.8234], ["O", "4a", 0.0387, 0.1336, 0.853], ["O", "4a", 0.0355, 0.0635, 0.1614], ["O", "4a", 0.0579, 0.3274, 0.4793], ["O", "4a", 0.1487, 0.3231, 0.1654], ["O", "4a", 0.1763, 0.0676, 0.4838], ["O", "4a", 0.1766, 0.1316, 0.7917], ["O", "4a", 0.248, 0.3662, 0.4901], ["O", "4a", 0.2494, 0.4394, 0.7962], ["O", "4a", 0.3449, 0.3175, 0.3511], ["O", "4a", 0.3729, 0.1762, 0.8057], ["O", "4a", 0.4616, 0.0566, 0.348], ["O", "4a", 0.4633, 0.1311, 0.6653]], "relaxed_in": "r²SCAN", "starting_structure": "a calculated one from the Materials Project"}, "ground_state": {"method": "r²SCAN", "program": "dft", "energy_above_hull_meV_per_atom": 0, "magnetic_order": "none"}, "notes_on_the_results": {"notes": ["By Löwdin's projections, O10's p orbital along the axis of Vzz holds 1.45 electrons, and the two across it 1.78 each on average; O12's p orbital along the axis of Vzz holds 1.45 electrons, and the two across it 1.79 each on average; O3's p orbital along the axis of Vzz holds 1.45 electrons, and the two across it 1.79 each on average. These counts move charge from anions to cations, so they compare only between sites with like neighbours, and to about 0.03 electron. In our tests such counts followed large changes of a gradient, but not always those of about 10%."]}, "run_times": {"this_property": ["r²SCAN single point with electric field gradients (34 atoms, 72 k-points): 19 s on 16 vCPUs (AMD EPYC).", "r²SCAN single point (34 atoms, 72 k-points): 28 s on 16 vCPUs (AMD EPYC).", "Together these used 13 vCPU-minutes."]}}